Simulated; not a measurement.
{"subject": "Diffusion of Sn in place of Si, with one Si vacancy, along the Σ5 (210)[001] symmetric tilt boundary of NiSi2 (fluorite)", "series": ["Vacancies, alone or with a guest, diffusing along the Σ5 (210)[001] symmetric tilt boundary of NiSi2 (fluorite), in which the moving element changes", "Diffusion of Sn in place of Si, with one Si vacancy, along grain boundaries of NiSi2 (fluorite), in which the boundary changes"], "method": "Plane-wave PAW r²SCAN in our DFT code, at a cutoff of 480 eV, with no spin–orbit coupling, zero-point energy, tunnelling or entropy. The periodic cell has 252 sites and one defect, 10.8 Å from its images. Its size is fixed, as are the atoms at its second boundary, 12.9 Å away. The perfect crystal's cell has 96 sites, and meshes that are about as dense. A learned potential proposed the defect's forms and the hops between them, some of several atoms at once, within about 4.5 Å of the boundary. An optimiser of ours then relaxed on r²SCAN's forces the forms that might be lowest, and the forms and saddles of the lowest routes, aiming at 0.03 eV/Å, on 3 k-points and with a Gaussian smearing of 0.25 eV. Those runs had no spin. It passed by those of the host's hops that the potential, corrected by the case's DFT results, put about 0.3 eV or more under their route's top. Hops in which atoms pass from site to site in a ring round the cell, or that take an antisite about half its width from the rest of the defect, were left out. Each relaxed hop was traced from end to end, in steps that move no atom by more than about 1 Å, so a short one may have no points but its ends and its top. No frequencies were calculated. Each energy is a single point on 19 k-points, with a search for lower electronic states, extrapolated from a smearing of 0.15 eV. There the program solves a few k-points and interpolates to the rest, and the search's trials take a coarser mesh. The other methods are such single points on r²SCAN's deciding structures, on 19 k-points, scaled to their own volume of NiSi2: PBEsol (360 eV, lengths × 1.0007) and RPBE (360 eV, lengths × 1.0174). Lengths, charges and moments are r²SCAN's. A route is a chain of hops that carries Sn on without end, at least partly along the named direction, and its migration barrier is its highest point over that defect's lowest form. A guest and its vacancy or extra atom travel together, within about half the cell's width, so routes on which they part are left out. Of the host's atoms only Si was sent from site to site, so forms and routes with antisites weren't sought, though any that turned up count. They could raise or lower the barrier. Each migration barrier counts from the lowest state in its own cell, so where the boundary binds the mover it can have a higher one than the crystal and still carry more.", "known_errors": "In random cases without a gap, a second search, twice as hard and on another potential, changed the easiest direction's value by 0.03 eV on average (2% of the mean value), and by over 0.1 eV in 4 of 32, and the other direction's by 0.02 eV on average (1% of the mean value), and by over 0.1 eV in 3 of 32. In tests, mostly of metals' grain boundaries, a new search in a cell of about twice the area changed the easiest direction's value by 0.15 eV on average (8% of the mean value), and by over 0.1 eV in 7 of 12, and the other direction's by 0.13 eV on average (6% of the mean value), and by over 0.1 eV in 3 of 11. One ordered boundary or interface at 0 K isn't a real one, which is more disordered and has many routes. ", "lab_check": "Too few measurements could be compared to pass or fail our migration barriers in conducting compounds. The mean error of r²SCAN was 1.56 eV for 3 loosely measured activation energies of guests in films of TiN (205% of their size, with all of ours too high). Such measurements disagree widely, and a film may have open gaps between its grains.", "clean_boundary": {"method": "r²SCAN", "crystal": "fluorite", "sigma": 5, "disorientation_deg": 36.87, "energy_J_m2": 0.953, "excess_volume_A": 0.22, "roomiest_hole_radius_A": 2.45, "roomiest_hole_radius_in_the_bulk_A": 2.33, "repeat_in_coincidence_cells": 2, "found_by": "A search of 6,243 trials on interatomic potentials, ranked by the learned PET-MAD, varied the grains' slide, the boundary's number of atoms and its repeat, at the crystal's composition. r²SCAN relaxed the lowest candidates, and this is the lowest of those that ended soundly, or the simplest that ties with it. Another form lies within 3% of its energy.", "parted_faces": "That work of separation is to the faces that its cut leaves. "}, "in_the_perfect_crystal": [{"defect": "Sn in place of Si, with one Si vacancy", "searched": {"PET-MAD": {"starts": 101, "forms": 7, "paths": 9}, "r²SCAN": {"forms": 2, "paths": 2}}, "forms": [{"form": "A", "Sn": {"neighbours_A": {"Ni": [2.42, 2.42, 2.56, 2.56], "Si": [2.77, 2.77, 2.77, 2.77, 2.98]}, "next_atom_beyond_those_A": 3.58, "Voronoi_volume_A3": 17.6, "from_the_nearest_Si_site_A": 0.27, "Bader_charge_e": 0.59}, "emptiest_Si_site_before_it_was_emptied": {"neighbours_A": {"Ni": [2.33, 2.33, 2.33, 2.33], "Si": [2.69, 2.69, 2.69, 2.69, 2.69, 2.69]}, "next_atom_beyond_those_A": 3.81, "Voronoi_volume_A3": 14.0}, "nearest_atom_to_that_site_now_A": 2.41, "Sn_to_that_A": 2.42, "over_the_lowest_form_eV": {"r²SCAN": 0.0}}, {"form": "B", "Sn": {"neighbours_A": {"Ni": [2.43, 2.46, 2.46, 2.48], "Si": [2.76, 2.76, 2.76, 2.77, 2.77, 2.77]}, "next_atom_beyond_those_A": 3.82, "Voronoi_volume_A3": 15.6, "from_the_nearest_Si_site_A": 0.02, "Bader_charge_e": 0.59}, "emptiest_Si_site_before_it_was_emptied": {"neighbours_A": {"Ni": [2.33, 2.33, 2.33, 2.33], "Si": [2.69, 2.69, 2.69, 2.69, 2.69, 2.69]}, "next_atom_beyond_those_A": 3.81, "Voronoi_volume_A3": 14.0}, "nearest_atom_to_that_site_now_A": 2.4, "Sn_to_that_A": 3.79, "over_the_lowest_form_eV": {"r²SCAN": 0.51}}], "main_hops": [{"hop": 1, "between_forms": ["A", "A"], "atoms_that_move_A": [["Sn", 2.15]], "Sn_at_the_top": {"neighbours_A": {"Ni": [2.3, 2.3]}, "next_atom_beyond_those_A": 3.03, "Voronoi_volume_A3": 19.0, "Bader_charge_e": 0.74}, "top_over_its_two_ends_eV": {"r²SCAN": [0.83, 0.83]}, "top_over_the_lowest_form_eV": {"r²SCAN": 0.83}}, {"hop": 2, "between_forms": ["A", "B"], "atoms_that_move_A": [["Si", 2.52]], "Si_at_the_top": {"neighbours_A": {"Ni": [2.14, 2.15]}, "next_atom_beyond_those_A": 2.76, "Voronoi_volume_A3": 17.5, "Bader_charge_e": 0.61}, "top_over_its_two_ends_eV": {"r²SCAN": [1.49, 0.98]}, "top_over_the_lowest_form_eV": {"r²SCAN": 1.49}}], "lowest_route_in_any_direction": {"hops_in_a_repeat": 6, "repeat_A": 3.8, "highest_hop": 2, "migration_barrier_eV": {"r²SCAN": 1.49, "PBEsol": 1.35, "RPBE": 1.29}}}], "at_the_boundary": [{"defect": "Sn in place of Si, with one Si vacancy", "searched": {"PET-MAD": {"starts": 670, "forms": 419, "paths": 604}, "r²SCAN": {"forms": 59, "paths": 45, "further_tops_looked_at": 18}}, "forms": [{"form": "A", "Sn": {"height_A": 1.62, "neighbours_A": {"Ni": [2.61, 2.63, 2.66, 2.69], "Si": [2.95, 3.01, 3.07, 3.1]}, "next_atom_beyond_those_A": 3.31, "Voronoi_volume_A3": 21.4, "from_the_nearest_Si_site_A": 0.41, "Bader_charge_e": 0.53}, "emptiest_Si_site_before_it_was_emptied": {"height_A": 1.95, "neighbours_A": {"Ni": [2.25, 2.34, 2.37, 2.67], "Si": [2.47, 2.52, 2.74, 2.75, 2.83, 2.83]}, "next_atom_beyond_those_A": 3.53, "Voronoi_volume_A3": 14.2}, "nearest_atom_to_that_site_now_A": 2.3, "Sn_to_that_A": 2.3, "host_atoms_well_off_their_sites": 2, "over_the_lowest_form_eV": {"r²SCAN": 0.0}}, {"form": "B", "Sn": {"height_A": 1.75, "neighbours_A": {"Ni": [2.43, 2.52, 2.7, 2.77], "Si": [2.71, 2.75, 2.88, 3.04, 3.16, 3.17]}, "next_atom_beyond_those_A": 3.59, "Voronoi_volume_A3": 18.5, "from_the_nearest_Si_site_A": 0.25, "Bader_charge_e": 0.53}, "emptiest_Si_site_before_it_was_emptied": {"height_A": 1.93, "neighbours_A": {"Ni": [2.33, 2.36, 2.38, 2.45], "Si": [2.56, 2.63, 2.67, 2.79, 2.83]}, "next_atom_beyond_those_A": 3.15, "Voronoi_volume_A3": 14.9}, "nearest_atom_to_that_site_now_A": 2.44, "Sn_to_that_A": 2.77, "over_the_lowest_form_eV": {"r²SCAN": 1.19}}, {"form": "C", "Sn": {"height_A": 1.83, "neighbours_A": {"Ni": [2.42, 2.52, 2.62, 2.64], "Si": [2.68, 2.81, 2.85, 3.0, 3.02]}, "next_atom_beyond_those_A": 3.41, "Voronoi_volume_A3": 18.3, "from_the_nearest_Si_site_A": 0.2, "Bader_charge_e": 0.54}, "emptiest_Si_site_before_it_was_emptied": {"height_A": 1.93, "neighbours_A": {"Ni": [2.29, 2.32, 2.4, 2.76], "Si": [2.52, 2.59, 2.71, 2.79, 2.91]}, "next_atom_beyond_those_A": 3.21, "Voronoi_volume_A3": 15.3}, "nearest_atom_to_that_site_now_A": 2.44, "Sn_to_that_A": 2.7, "over_the_lowest_form_eV": {"r²SCAN": 1.2}}], "main_hops": [{"hop": 1, "between_forms": ["one that isn't listed", "one that isn't listed"], "atoms_that_move_A": [["Si", 2.32], ["Si", 2.13]], "Si_at_the_top": {"height_A": 1.03, "neighbours_A": {"Ni": [2.32, 2.37, 2.77], "Si": [2.44, 2.55, 2.63, 2.68]}, "next_atom_beyond_those_A": 3.01, "Voronoi_volume_A3": 15.6, "Bader_charge_e": 0.24}, "top_over_the_lowest_form_eV": {"r²SCAN": 2.1}}, {"hop": 2, "between_forms": ["one that isn't listed", "one that isn't listed"], "atoms_that_move_A": [["Si", 2.43], ["Si", 0.84]], "Si_at_the_top": {"height_A": 1.21, "neighbours_A": {"Ni": [2.18, 2.31]}, "next_atom_beyond_those_A": 2.57, "Voronoi_volume_A3": 16.5, "Bader_charge_e": 0.33}, "top_over_the_lowest_form_eV": {"r²SCAN": 2.1}}, {"hop": 3, "between_forms": ["B", "C"], "atoms_that_move_A": [["Sn", 2.66]], "Sn_at_the_top": {"height_A": 1.55, "neighbours_A": {"Ni": [2.32, 2.35]}, "next_atom_beyond_those_A": 2.76, "Voronoi_volume_A3": 21.0, "Bader_charge_e": 0.65}, "top_over_its_two_ends_eV": {"r²SCAN": [0.93, 0.92]}, "top_over_the_lowest_form_eV": {"r²SCAN": 2.12}}, {"hop": 4, "between_forms": ["one that isn't listed", "one that isn't listed"], "atoms_that_move_A": [["Si", 2.53]], "Si_at_the_top": {"height_A": 2.3, "neighbours_A": {"Ni": [2.07, 2.09]}, "next_atom_beyond_those_A": 2.82, "Voronoi_volume_A3": 17.4, "Bader_charge_e": 0.86}, "top_over_the_lowest_form_eV": {"r²SCAN": 2.13}}], "lowest_route_along_[001]": {"hops_in_a_repeat": 33, "repeat_A": {"[001]": 8.08, "[1-20]": 6.02}, "highest_hop": 4, "migration_barrier_eV": {"r²SCAN": 2.13, "PBEsol": 2.02, "RPBE": 1.93}}, "lowest_route_along_[1-20]": {"hops_in_a_repeat": 33, "repeat_A": {"[001]": 8.08, "[1-20]": 6.02}, "highest_hop": 4, "migration_barrier_eV": {"r²SCAN": 2.13, "PBEsol": 2.02, "RPBE": 1.93}}}], "result": {"in the perfect crystal": {"migration_barrier_eV": {"r²SCAN": 1.49, "PBEsol": 1.35, "RPBE": 1.29}}, "along [001]": {"migration_barrier_eV": {"r²SCAN": 2.13, "PBEsol": 2.02, "RPBE": 1.93}}, "along [1-20]": {"migration_barrier_eV": {"r²SCAN": 2.13, "PBEsol": 2.02, "RPBE": 1.93}}, "segregation_energy_eV_negative_if_bound": {"r²SCAN": -1.17, "PBEsol": -1.13, "RPBE": -1.23}, "easiest_top_over_the_lowest_state_in_the_perfect_crystal_eV": {"r²SCAN": 0.96, "PBEsol": 0.88, "RPBE": 0.7}, "easiest_direction_less_the_perfect_crystal_eV": {"r²SCAN": 0.64, "PBEsol": 0.66, "RPBE": 0.64}, "agreement": "The methods agree on the sign. In r²SCAN, PBEsol and RPBE the migration barrier is higher along the boundary. They span 0.02 eV, or 3% of the largest.", "with_the_segregation_energy_counted": {"about": "That difference plus the segregation energy is the change in the activation energy of the flux that this defect carries, while it's dilute and in equilibrium with the perfect crystal. A strongly bound one soon fills its sites, and then gains less. Another defect may carry more.", "easiest_direction_less_the_perfect_crystal_eV": {"r²SCAN": -0.53, "PBEsol": -0.47, "RPBE": -0.59}, "agreement": "The methods agree on the sign. In r²SCAN, PBEsol and RPBE that flux has a lower activation energy along the boundary. They span 0.12 eV, or 20% of the largest."}, "second_code": "On the same structures and the relaxations' k-points, r²SCAN gives the easiest route a migration barrier of 2.10 eV in our DFT code and 2.11 eV in VASP, 1% apart.", "log10_rates": {"about": "The common logarithm of (kT/h) exp(−E/kT), per second, with that migration barrier as E. The prefactor is assumed, and entropies and correlation are left out, so it may be off by a few powers of ten. It's for a defect that is already there.", "at_100_C": {"easiest direction": {"r²SCAN": -15.9, "PBEsol": -14.4, "RPBE": -13.2, "spread": 2.7}, "perfect crystal": {"r²SCAN": -7.2, "PBEsol": -5.3, "RPBE": -4.5, "spread": 2.7}}, "at_400_C": {"easiest direction": {"r²SCAN": -2.8, "PBEsol": -2.0, "RPBE": -1.3, "spread": 1.5}, "perfect crystal": {"r²SCAN": 2.0, "PBEsol": 3.0, "RPBE": 3.5, "spread": 1.5}}}}, "structures": {"of": "Sn in place of Si, with one Si vacancy, at the boundary, relaxed in r²SCAN", "cell_A": [[10.7722, 0.0, 0.0], [5.3861, 12.0437, 0.0], [0.0, 0.0, 25.7388]], "boundary_at_z_A": 12.87, "symbols": "Ni Ni Ni Ni Ni Ni Ni Ni Ni Ni Ni Ni Ni Ni Si Si Si Si Si Si Si Si Si Si Si Si Si Si Si Si Si Si Si Si Si Si Si Si Si Si Si Si Ni Ni Ni Ni Ni Ni Ni Ni Ni Ni Ni Ni Ni Ni Ni Ni Ni Ni Ni Ni Ni Ni Ni Ni Ni Ni Ni Ni Ni Ni Ni Ni Ni Ni Ni Ni Ni Ni Ni Ni Ni Ni Ni Ni Ni Ni Ni Ni Ni Ni Ni Ni Ni Ni Ni Ni Ni Ni Ni Ni Ni Ni Ni Ni Ni Ni Ni Ni Ni Ni Si Si Si Si Si Si Si Si Si Si Si Si Si Si Si Si Si Si Si Si Si Si Si Si Si Si Si Si Si Si Si Si Si Si Si Si Si Si Si Si Si Si Si Si Si Si Si Si Si Si Si Si Si Si Si Si Si Si Si Si Si Si Si Si Si Si Si Si Si Si Si Si Si Si Si Si Si Si Si Si Si Si Si Si Si Si Si Si Si Si Si Si Si Si Si Si Si Si Si Si Si Si Si Si Si Si Si Si Si Si Si Si Si Si Si Si Si Si Si Si Si Si Si Si Si Si Si Si Si Si Si Si Si Si Si Si Si Si Sn", "lowest_form_A": [[2.7, 5.97, 0.09], [7.93, 6.08, 0.41], [4.0, 7.81, 1.36], [-0.06, 3.63, 1.92], [2.58, 9.78, 1.99], [2.78, 9.78, 24.13], [-0.1, 3.77, 24.14], [10.78, 11.99, 0.09], [16.01, 12.1, 0.41], [12.08, 13.83, 1.36], [8.02, 9.65, 1.92], [10.65, 15.8, 1.99], [10.86, 15.8, 24.13], [7.97, 9.79, 24.14], [1.38, 4.05, 0.1], [4.01, 4.06, 0.12], [-1.51, 4.12, 0.16], [4.1, 9.95, 0.28], [1.2, 1.73, 1.26], [6.46, 7.84, 1.29], [1.62, 7.74, 1.3], [3.99, 5.5, 23.76], [6.82, 5.53, 23.78], [1.36, 5.6, 23.8], [-1.44, 5.64, 23.81], [6.92, 7.82, 24.72], [3.88, 7.79, 24.83], [2.76, 2.06, 25.24], [9.46, 10.07, 0.1], [12.09, 10.08, 0.12], [6.57, 10.14, 0.16], [12.18, 15.97, 0.28], [9.27, 7.75, 1.26], [14.54, 13.86, 1.29], [9.7, 13.76, 1.3], [12.07, 11.52, 23.76], [14.9, 11.56, 23.78], [9.44, 11.62, 23.8], [6.64, 11.66, 23.81], [15.0, 13.84, 24.72], [11.96, 13.81, 24.83], [10.84, 8.08, 25.24], [0.0, 7.23, 3.01], [5.46, 7.24, 3.22], [2.65, 4.86, 4.13], [5.4, 10.86, 4.18], [2.68, 8.4, 5.46], [0.06, 2.37, 5.5], [0.01, 5.98, 6.62], [5.39, 5.95, 6.64], [5.38, 9.61, 7.72], [2.71, 3.59, 7.74], [0.04, 1.08, 9.04], [2.71, 7.12, 9.01], [0.06, 4.7, 10.2], [5.35, 4.7, 10.25], [2.6, 2.22, 11.27], [5.24, 8.46, 11.26], [2.69, 5.95, 12.91], [-2.43, 5.96, 13.45], [1.38, 4.18, 14.24], [5.35, 8.43, 14.88], [2.81, 2.2, 14.86], [5.37, 4.8, 15.9], [-0.05, 4.78, 16.12], [2.72, 7.14, 17.08], [-0.01, 1.17, 17.07], [2.71, 3.62, 18.38], [5.33, 9.66, 18.4], [5.38, 6.04, 19.52], [-0.01, 6.06, 19.57], [-0.03, 2.44, 20.63], [2.68, 8.44, 20.66], [5.38, 10.95, 21.91], [2.68, 4.9, 21.95], [5.38, 7.29, 23.11], [-0.04, 7.33, 23.14], [8.08, 13.25, 3.02], [13.54, 13.27, 3.21], [10.74, 10.89, 4.14], [13.49, 16.88, 4.19], [10.76, 14.42, 5.48], [8.14, 8.41, 5.46], [8.1, 12.0, 6.65], [13.46, 12.01, 6.64], [13.48, 15.6, 7.76], [10.8, 9.62, 7.76], [8.07, 7.19, 8.91], [10.76, 13.16, 9.08], [8.1, 10.73, 10.27], [13.48, 10.81, 10.21], [10.93, 8.44, 11.28], [13.55, 14.34, 11.26], [10.8, 12.04, 12.92], [5.43, 12.05, 13.27], [9.44, 10.12, 14.24], [13.5, 14.45, 14.81], [10.98, 8.25, 14.91], [13.44, 10.86, 15.89], [7.99, 10.8, 16.08], [10.78, 13.19, 17.02], [8.07, 7.2, 17.11], [10.78, 9.66, 18.37], [13.4, 15.67, 18.37], [13.45, 12.07, 19.5], [8.08, 12.09, 19.55], [8.06, 8.47, 20.65], [10.76, 14.45, 20.65], [13.46, 16.96, 21.91], [10.76, 10.92, 21.96], [13.46, 13.31, 23.11], [8.04, 13.35, 23.14], [3.98, 5.64, 2.28], [1.36, 5.44, 2.3], [-1.4, 5.47, 2.36], [6.72, 5.47, 2.42], [4.03, 9.01, 3.58], [1.34, 3.0, 3.65], [4.0, 3.03, 3.69], [-1.32, 3.02, 3.74], [1.33, 6.62, 4.82], [-1.32, 6.61, 4.83], [4.03, 6.59, 4.86], [6.78, 6.6, 4.89], [4.03, 4.21, 5.97], [4.03, 10.22, 5.96], [1.37, 4.22, 5.99], [-1.33, 4.2, 6.02], [6.72, 7.78, 7.21], [1.38, 1.74, 7.27], [4.05, 7.75, 7.22], [1.34, 7.76, 7.24], [-1.34, 5.4, 8.5], [1.34, 5.36, 8.43], [6.74, 5.35, 8.49], [4.08, 5.34, 8.47], [6.73, 8.92, 9.57], [1.37, 2.95, 9.55], [4.01, 8.96, 9.5], [1.4, 8.97, 9.51], [1.36, 6.52, 10.86], [4.01, 6.46, 10.93], [-1.54, 4.39, 11.8], [1.44, 4.21, 11.95], [1.35, 10.26, 11.94], [3.98, 7.91, 13.06], [1.5, 7.95, 13.07], [6.62, 10.17, 11.91], [1.29, 2.04, 13.15], [4.13, 10.27, 14.27], [-1.08, 4.21, 14.18], [3.76, 4.27, 14.2], [1.44, 6.34, 15.19], [4.04, 6.57, 15.24], [6.81, 6.66, 15.17], [-1.3, 6.59, 15.37], [1.38, 3.0, 16.48], [4.01, 9.02, 16.6], [1.4, 9.0, 16.64], [6.7, 8.99, 16.62], [4.07, 5.39, 17.73], [6.7, 5.44, 17.68], [1.35, 5.41, 17.78], [-1.38, 5.43, 17.78], [1.35, 7.81, 18.89], [1.34, 1.82, 18.87], [4.02, 7.8, 18.9], [6.71, 7.84, 18.9], [-1.37, 4.27, 20.12], [4.01, 10.29, 20.16], [1.34, 4.26, 20.16], [4.03, 4.24, 20.17], [6.72, 6.68, 21.31], [4.04, 6.66, 21.32], [-1.35, 6.72, 21.35], [1.31, 6.69, 21.38], [-1.37, 3.09, 22.41], [4.05, 9.08, 22.43], [1.3, 3.08, 22.51], [4.04, 3.05, 22.51], [12.06, 11.66, 2.28], [9.44, 11.46, 2.31], [6.68, 11.49, 2.35], [14.8, 11.5, 2.42], [12.1, 15.04, 3.6], [9.42, 9.03, 3.63], [12.08, 9.05, 3.68], [6.75, 9.04, 3.72], [9.4, 12.64, 4.84], [6.77, 12.62, 4.84], [12.11, 12.63, 4.85], [14.85, 12.63, 4.88], [12.11, 10.24, 5.96], [12.13, 16.23, 6.0], [9.46, 10.23, 5.99], [6.75, 10.22, 6.0], [14.84, 13.79, 7.25], [9.46, 7.78, 7.24], [12.1, 13.81, 7.27], [9.44, 13.8, 7.28], [6.77, 11.34, 8.44], [9.42, 11.35, 8.46], [14.81, 11.38, 8.39], [12.13, 11.4, 8.42], [14.85, 15.01, 9.54], [9.44, 8.87, 9.62], [12.13, 15.04, 9.62], [9.39, 15.0, 9.63], [9.45, 12.54, 10.89], [6.66, 12.48, 10.95], [12.1, 12.59, 10.87], [14.88, 12.57, 10.86], [4.08, 10.3, 11.93], [9.52, 10.16, 12.0], [10.66, 16.02, 12.37], [12.08, 14.05, 13.0], [9.48, 13.98, 13.0], [14.93, 14.08, 13.03], [9.55, 7.94, 13.12], [12.26, 16.38, 14.15], [6.91, 10.08, 14.21], [11.86, 10.28, 14.3], [9.49, 12.35, 15.14], [12.09, 12.64, 15.2], [14.86, 12.62, 15.24], [6.72, 12.53, 15.26], [9.45, 9.03, 16.47], [12.1, 15.06, 16.53], [9.44, 15.02, 16.57], [14.79, 15.04, 16.61], [12.12, 11.44, 17.72], [14.78, 11.45, 17.71], [9.41, 11.44, 17.74], [6.7, 11.45, 17.77], [9.44, 13.83, 18.86], [9.42, 7.85, 18.89], [12.08, 13.84, 18.87], [14.79, 13.86, 18.88], [6.72, 10.3, 20.13], [12.1, 16.3, 20.14], [9.42, 10.28, 20.16], [12.1, 10.27, 20.17], [14.78, 12.7, 21.3], [12.11, 12.68, 21.31], [6.73, 12.74, 21.34], [9.39, 12.71, 21.37], [6.7, 9.12, 22.42], [12.13, 15.1, 22.43], [9.39, 9.11, 22.52], [12.12, 9.07, 22.52], [7.06, 6.52, 11.25]], "top_of_the_easiest_route_A": [[2.7, 5.97, 0.09], [7.93, 6.08, 0.41], [4.0, 7.81, 1.36], [-0.06, 3.63, 1.92], [2.58, 9.78, 1.99], [2.78, 9.78, 24.13], [-0.1, 3.77, 24.14], [10.78, 11.99, 0.09], [16.01, 12.1, 0.41], [12.08, 13.83, 1.36], [8.02, 9.65, 1.92], [10.65, 15.8, 1.99], [10.86, 15.8, 24.13], [7.97, 9.79, 24.14], [1.38, 4.05, 0.1], [4.01, 4.06, 0.12], [-1.51, 4.12, 0.16], [4.1, 9.95, 0.28], [1.2, 1.73, 1.26], [6.46, 7.84, 1.29], [1.62, 7.74, 1.3], [3.99, 5.5, 23.76], [6.82, 5.53, 23.78], [1.36, 5.6, 23.8], [-1.44, 5.64, 23.81], [6.92, 7.82, 24.72], [3.88, 7.79, 24.83], [2.76, 2.06, 25.24], [9.46, 10.07, 0.1], [12.09, 10.08, 0.12], [6.57, 10.14, 0.16], [12.18, 15.97, 0.28], [9.27, 7.75, 1.26], [14.54, 13.86, 1.29], [9.7, 13.76, 1.3], [12.07, 11.52, 23.76], [14.9, 11.56, 23.78], [9.44, 11.62, 23.8], [6.64, 11.66, 23.81], [15.0, 13.84, 24.72], [11.96, 13.81, 24.83], [10.84, 8.08, 25.24], [0.0, 7.22, 3.0], [5.45, 7.24, 3.22], [2.66, 4.86, 4.13], [5.4, 10.85, 4.2], [2.67, 8.4, 5.46], [0.05, 2.37, 5.49], [0.02, 5.98, 6.59], [5.37, 5.94, 6.66], [5.39, 9.56, 7.74], [2.72, 3.57, 7.74], [-0.01, 1.04, 8.99], [2.69, 7.15, 9.02], [-0.09, 4.57, 10.05], [5.41, 4.72, 10.26], [2.64, 2.2, 11.23], [5.54, 8.21, 11.25], [2.81, 6.22, 13.38], [-2.56, 6.02, 13.43], [1.4, 4.22, 14.31], [5.47, 8.47, 14.81], [2.83, 2.26, 14.86], [5.4, 4.82, 15.94], [-0.08, 4.82, 16.1], [2.75, 7.2, 17.08], [-0.02, 1.19, 17.06], [2.71, 3.64, 18.36], [5.33, 9.67, 18.38], [5.37, 6.06, 19.53], [0.01, 6.09, 19.55], [-0.02, 2.45, 20.63], [2.68, 8.45, 20.67], [5.38, 10.95, 21.9], [2.68, 4.9, 21.95], [5.38, 7.29, 23.11], [-0.04, 7.33, 23.14], [8.08, 13.24, 3.01], [13.53, 13.25, 3.22], [10.73, 10.88, 4.14], [13.48, 16.87, 4.19], [10.75, 14.4, 5.46], [8.14, 8.4, 5.48], [8.09, 12.0, 6.63], [13.46, 11.97, 6.66], [13.45, 15.58, 7.72], [10.78, 9.62, 7.77], [8.07, 7.15, 8.94], [10.8, 13.13, 9.07], [8.05, 10.8, 10.24], [13.53, 10.75, 10.27], [10.66, 8.52, 11.3], [13.55, 14.32, 11.29], [10.79, 12.11, 13.03], [5.55, 11.99, 13.24], [9.46, 10.26, 14.25], [13.54, 14.46, 14.78], [10.89, 8.31, 14.89], [13.47, 10.85, 15.88], [8.01, 10.85, 16.1], [10.83, 13.21, 17.01], [8.06, 7.22, 17.11], [10.79, 9.67, 18.36], [13.42, 15.69, 18.39], [13.45, 12.08, 19.51], [8.09, 12.11, 19.54], [8.06, 8.48, 20.64], [10.76, 14.47, 20.65], [13.46, 16.97, 21.9], [10.76, 10.93, 21.95], [13.46, 13.31, 23.11], [8.04, 13.35, 23.14], [3.98, 5.64, 2.28], [1.36, 5.44, 2.3], [-1.4, 5.47, 2.36], [6.72, 5.47, 2.42], [4.02, 9.01, 3.59], [1.34, 3.0, 3.64], [4.0, 3.02, 3.68], [-1.33, 3.01, 3.73], [1.33, 6.62, 4.81], [-1.32, 6.6, 4.81], [4.02, 6.59, 4.87], [6.77, 6.59, 4.9], [4.02, 4.2, 5.97], [4.03, 10.19, 5.99], [1.38, 4.21, 5.99], [-1.34, 4.19, 6.0], [6.72, 7.74, 7.21], [1.37, 1.74, 7.25], [4.03, 7.75, 7.26], [1.34, 7.78, 7.28], [-1.38, 5.36, 8.36], [1.35, 5.36, 8.41], [6.73, 5.33, 8.47], [4.04, 5.35, 8.51], [6.77, 8.92, 9.52], [1.34, 2.88, 9.51], [4.07, 8.91, 9.66], [1.37, 8.99, 9.65], [0.02, 6.59, 10.57], [3.97, 6.45, 10.9], [6.99, 6.31, 10.9], [-1.78, 4.48, 11.7], [2.62, 9.96, 12.36], [4.06, 8.03, 12.96], [1.36, 7.95, 12.96], [6.88, 7.9, 13.04], [1.31, 2.1, 13.13], [4.19, 10.33, 14.12], [-1.05, 4.27, 14.08], [3.83, 4.3, 14.24], [1.4, 6.45, 15.26], [4.08, 6.65, 15.27], [6.78, 6.6, 15.27], [-1.31, 6.6, 15.34], [1.37, 3.04, 16.47], [4.05, 9.06, 16.52], [1.4, 9.03, 16.57], [6.73, 9.05, 16.63], [4.06, 5.42, 17.72], [6.72, 5.44, 17.74], [1.36, 5.45, 17.75], [-1.38, 5.45, 17.78], [1.37, 7.84, 18.88], [1.34, 1.84, 18.86], [4.03, 7.84, 18.91], [6.71, 7.86, 18.9], [-1.35, 4.29, 20.13], [4.01, 10.29, 20.14], [1.35, 4.27, 20.15], [4.03, 4.26, 20.17], [6.72, 6.69, 21.31], [4.03, 6.67, 21.32], [-1.34, 6.73, 21.34], [1.32, 6.7, 21.37], [-1.37, 3.1, 22.41], [4.06, 9.09, 22.44], [1.31, 3.09, 22.51], [4.04, 3.05, 22.51], [12.06, 11.66, 2.29], [9.44, 11.46, 2.3], [6.68, 11.49, 2.36], [14.8, 11.49, 2.42], [12.09, 15.03, 3.59], [9.42, 9.02, 3.63], [12.08, 9.04, 3.68], [6.75, 9.04, 3.72], [9.4, 12.63, 4.82], [6.76, 12.62, 4.83], [12.11, 12.61, 4.86], [14.84, 12.61, 4.9], [12.1, 10.22, 5.98], [12.1, 16.21, 5.98], [9.45, 10.23, 6.0], [6.76, 10.2, 6.01], [14.81, 13.76, 7.23], [9.47, 7.77, 7.25], [12.1, 13.77, 7.26], [9.45, 13.79, 7.28], [6.74, 11.35, 8.41], [9.42, 11.38, 8.45], [14.8, 11.31, 8.45], [12.17, 11.34, 8.5], [14.78, 14.88, 9.51], [9.38, 8.98, 9.56], [12.14, 14.98, 9.63], [9.43, 15.0, 9.61], [9.51, 12.54, 10.9], [6.61, 12.54, 10.93], [12.12, 12.47, 10.96], [14.89, 12.47, 10.93], [6.55, 10.2, 11.84], [9.5, 10.33, 12.0], [10.71, 16.03, 12.38], [12.08, 14.04, 12.98], [9.47, 14.02, 12.99], [15.0, 14.06, 13.01], [9.39, 8.13, 13.16], [12.25, 16.35, 14.16], [7.05, 10.21, 14.15], [11.87, 10.3, 14.17], [9.49, 12.44, 15.18], [12.12, 12.63, 15.17], [14.88, 12.62, 15.19], [6.74, 12.6, 15.27], [9.44, 9.07, 16.48], [12.15, 15.06, 16.53], [9.46, 15.04, 16.58], [14.79, 15.07, 16.6], [12.15, 11.45, 17.7], [14.78, 11.47, 17.7], [9.45, 11.48, 17.75], [6.7, 11.48, 17.78], [9.45, 13.86, 18.86], [9.43, 7.87, 18.88], [12.1, 13.85, 18.88], [14.8, 13.87, 18.87], [6.73, 10.32, 20.12], [12.09, 16.31, 20.14], [9.43, 10.3, 20.15], [12.11, 10.28, 20.17], [14.79, 12.71, 21.3], [12.12, 12.69, 21.31], [6.74, 12.75, 21.34], [9.39, 12.72, 21.37], [6.7, 9.12, 22.42], [12.13, 15.1, 22.43], [9.39, 9.11, 22.51], [12.12, 9.08, 22.52], [1.71, 4.57, 11.84]]}, "run_times": ["search for forms and paths on the learned potential PET-MAD, 2 runs (251 atoms): 55 to 21,239 s each on 16 vCPUs (AMD EPYC, AMD EPYC 9755).", "r²SCAN relaxations of forms, paths and saddles in our DFT code, 28 runs (251 atoms): 28 to 166 s each on one H100.", "force constants on the learned potential PET-MAD, from which DFT's optimiser starts, 21 runs (251 atoms): 215 to 1,010 s each on 8 vCPUs (AMD EPYC, AMD EPYC 9755, Intel Xeon).", "search for forms and paths on the learned potential PET-MAD, 17 runs (95 to 251 atoms): 3 to 1,477 s each on 8 vCPUs (AMD EPYC, AMD EPYC 9755, Intel Xeon).", "r²SCAN single point, with a search for lower electronic states, in our DFT code, 7 runs (251 atoms): 59 to 68 s each on one H100.", "PBEsol stresses of the perfect crystal, for its lattice, in our DFT code (3 atoms): 6 s on 16 vCPUs (AMD EPYC).", "PBEsol single point, with a search for lower electronic states, in our DFT code, 3 runs (251 atoms): 30 to 41 s each on one H100.", "RPBE stresses of the perfect crystal, for its lattice, in our DFT code (3 atoms): 6 s on 16 vCPUs (AMD EPYC).", "RPBE single point, with a search for lower electronic states, in our DFT code, 3 runs (251 atoms): 32 to 39 s each on one H100.", "r²SCAN single point, with a search for lower electronic states, in our DFT code (252 atoms): 59 s on one H200.", "PBEsol single point, with a search for lower electronic states, in our DFT code (252 atoms): 736 s on 16 vCPUs (AMD EPYC).", "RPBE single point, with a search for lower electronic states, in our DFT code (252 atoms): 974 s on 16 vCPUs (AMD EPYC).", "r²SCAN relaxations of forms, paths and saddles in our DFT code, 3 runs (95 atoms): 199 to 477 s each on 8 vCPUs (AMD EPYC 9755).", "r²SCAN single point, with a search for lower electronic states, in our DFT code, 5 runs (95 to 96 atoms): 458 to 610 s each on 8 vCPUs (AMD EPYC, AMD EPYC 9755).", "PBEsol single point, with a search for lower electronic states, in our DFT code, 3 runs (95 to 96 atoms): 201 to 218 s each on 8 vCPUs (AMD EPYC, AMD EPYC 9755).", "RPBE single point, with a search for lower electronic states, in our DFT code, 3 runs (95 to 96 atoms): 197 to 245 s each on 8 vCPUs (AMD EPYC, AMD EPYC 9755)."]}